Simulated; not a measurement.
{"formula": "GaNpO4(OH)2", "space_group": "P-1", "property": "refractive index and optical absorption", "method": {"name": "r²SCAN by independent particles, moved to HSE06's gap, without excitons, local fields, phonons or spin–orbit coupling", "program": "dft", "known_error": "In our tests on 54 crystals with direct gaps over 1.2 eV, it missed the refractive index measured below the gap by 3% on average, while Abbe numbers were about a quarter too high, and absorption near the edge was often only half the measured."}, "notes": ["The onsets share the error of HSE06's gap. In our three tests on gaps that end in an empty f level, HSE06 without spin–orbit coupling lay 0 to 1.1 eV above the measured optical gap.", "Coordinates of k are in the reciprocal axes of the conventional cell.", "The remaining notes are on the crystal's structure and ground state.", "Where empty 5f levels set the gap, that in r²SCAN can be far narrower than a hybrid functional's, and we haven't tested it against measurement.", "With spin–orbit coupling a gap in r²SCAN is usually too narrow, so it needn't be nearer the real one than the gap without."], "caution": "Some of these results are doubtful; see the notes after them.", "structure": {"cell": {"a": 4.95, "b": 5.015, "c": 5.457, "alpha": 62.92, "beta": 89.58, "gamma": 64.39}, "sites": [["Ga", "1a", 0, 0, 0], ["Np", "1f", 0.5, 0, 0.5], ["O", "2i", 0.0753, 0.544, 0.2281], ["O", "2i", 0.2577, 0.8593, 0.7449], ["O", "2i", 0.372, 0.8802, 0.2554], ["H", "2i", 0.111, 0.4718, 0.7901]], "relaxed_in": "r²SCAN", "starting_structure": "a calculated one from the Alexandria database"}, "values": {"refractive_index_at_long_wavelengths": 2.07, "electronic_permittivity": 4.28, "refractive_index_at_589_nm": 2.14, "refractive_index_at_589_nm_by_polarisation": {"at 53° from b": 1.85, "at 18° from a": 2.25, "at 3° from c": 2.29}, "birefringence_at_long_wavelengths": 0.391, "birefringence_at_589_nm": 0.433, "abbe_number": 19, "onset_of_direct_absorption_at_1_per_μm_eV": 3.3, "onset_above_band_gap_eV": 0.34, "onset_of_direct_absorption_at_10_per_μm_eV": 4.08, "direct_absorption_at_589_nm_per_μm": 0, "efficiency_of_an_ideal_solar_cell_0.5_μm_thick_by_direct_absorption_percent": 2.3}, "ground_state": {"method": "r²SCAN", "program": "dft", "energy_above_hull_meV_per_atom": 84, "magnetic_order": "none"}, "notes_on_the_results": {"notes": ["Every transition is moved up by 1.77 eV, which makes the least direct gap 2.96 eV, as in HSE06. That is also its band gap.", "The transition across r²SCAN's least direct gap, at the zone-boundary point k = (0.5, 0.5, 0), is forbidden or nearly so: its Kane energy 2|p|²/m is under 0.01 eV. No transition at that point up to 3.0 eV higher has a mean Kane energy of 1 eV.", "Direct absorption that is under 1 per μm, but can still matter in a thick piece, begins at the least direct gap of 2.96 eV.", "Some polarisation reaches 1 per μm at 3.18 eV, and at 3.60 eV all of them do, a spread of 0.42 eV. The first polarisation lies at 38° from c and the last at 47° from c, 77° apart.", "Up to 10 eV, the mean ε₂, smoothed by 0.1 eV, has peaks of 4.8 at 4.6 eV, 4.4 at 7.1 eV and 4.8 at 8.8 eV.", "Sunlight (AM1.5G) offers 2.1 mA/cm² above the band gap of 2.96 eV, of which a film 500 nm thick on a mirror, with no reflection at its front, absorbs 0.9. With only the radiative loss of a perfect absorber with that gap, a film's efficiency would be 2.3%. That is as uncertain as the absorption near the edge.", "The shift exceeds the gap that it corrects, so the strength of the absorption near the edge is uncertain. With an empty 5f shell, the real absorption can begin far under HSE06's gap. UO₃'s begins about 1 eV under it (Wei et al., Chem. Sci. 16, 6744, 2025), and uranyl salts absorb from 2.5 eV (Skrodzki et al., Sci. Rep. 8, 11629, 2018), though our HSE06 gives UO₂F₂ a gap of 5.0 eV. If p, d or f levels of Np form a band edge, spin–orbit coupling mixes them, which can brighten a weak or forbidden transition, though not one that parity forbids, and can shrink the spread between polarisations. r²SCAN misplaces the f levels of Np, so the transitions from or to them are unreliable.", "Spin–orbit coupling, which is left out, narrows the least direct gap by 0.26 eV, and may move the onsets by as much. The Abbe number would be lower, with the edge so near to blue light."]}, "run_times": {"this_property": ["HSE06 single point with band energies (10 atoms, 150 k-points, bands at 6 k-points): 86 s on 16 vCPUs (Intel Xeon).", "r²SCAN single point with independent-particle optics, 2 runs (10 atoms, 180 k-points): 31 s (1 k-point for the optics, 25 empty bands) and 5.0 min (38 empty bands, k·p interpolation between the k-points) on 4 vCPUs (Intel Xeon).", "Together these used 45 vCPU-minutes."]}}